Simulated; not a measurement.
{"formula": "Y3Se2", "space_group": "P-3m1", "property": "electric field gradients and quadrupole couplings", "method": {"name": "r²SCAN+rVV10", "program": "dft", "known_error": "In our tests on 74 crystals, none a known magnet or with a U, 83 quadrupole couplings lay typically 10% from the measured ones, but small ones can be far off, and in four salts with nearly degenerate d orbitals Fe's Mössbauer splittings were mostly 1.6 to 3 times too large."}, "notes": ["The gradients are for atoms at rest. Vzz is the tensor's principal value of largest size. A site's number counts its element's sites in the structure's order.", "The gradients are those of the magnetic state, whose order, uneven filling of the orbitals or slight distortion can give a site a gradient or an asymmetry that the structure's symmetry forbids. Where it makes a site's atoms differ, the largest is given."], "caution": "Some of these results are doubtful; see the notes after them.", "values": {"sites": {"Y1": {"Vzz_1e21_V_per_m2": -0.76, "asymmetry": 0.0}, "Y2": {"Vzz_1e21_V_per_m2": -2.07, "asymmetry": 0.0}, "Se": {"Vzz_1e21_V_per_m2": 2.48, "asymmetry": 0.0, "Vzz_axis": "along c"}}}, "structure": {"cell": {"a": 3.906, "c": 9.922}, "sites": [["Y", "1a", 0, 0, 0], ["Y", "2d", "1/3", "2/3", 0.3579], ["Se", "2d", "1/3", "2/3", 0.8252]], "relaxed_in": "r²SCAN+rVV10", "starting_structure": "a calculated one from the Alexandria database"}, "ground_state": {"method": "r²SCAN+rVV10", "program": "dft", "energy_above_hull_meV_per_atom": 39, "magnetic_order": "ferromagnetic", "kind_of_order_is_decided_in_this_method": false}, "notes_on_the_results": {"notes": ["By Löwdin's projections, Se's p orbital along the axis of Vzz holds 1.54 electrons, and the two across it 1.57 each on average. These counts move charge from anions to cations, so they compare only between sites with like neighbours, and to about 0.03 electron. In our tests an imbalance of under 0.2 electron followed the gradient poorly.", "At Y1 and Y2, a coarser mesh of k-points may change the gradient by up to a quarter, or by 0.04 × 10²¹ V/m² where it is small.", "The remaining notes are on the crystal's structure and ground state.", "The crystal lies 39 meV per atom above another structure of this formula, one from Alexandria in space group R-3m.", "The magnetic order is undecided, since the lowest states are too close to rank with confidence. DFT often gives a metal weak moments that the real one lacks, so this one's may not be real."]}, "run_times": {"this_property": ["r²SCAN+rVV10 single point with electric field gradients, 2 runs (5 atoms, spin-polarised): 29 s (1,792 k-points) and 35 s (3,087 k-points) on 16 vCPUs (AMD EPYC).", "r²SCAN+rVV10 single point (5 atoms, 882 k-points, spin-polarised): 35 s on 16 vCPUs (AMD EPYC).", "Together these used 26 vCPU-minutes."]}}